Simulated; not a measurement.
{"formula": "C6H2Br2N2O", "space_group": "P2_12_12_1", "property": "electric field gradients and quadrupole couplings", "method": {"name": "r²SCAN+rVV10", "program": "dft", "known_error": "In our tests on 74 crystals, 83 quadrupole couplings of various elements lay typically 10% from the measured ones, and within 25% four times in five, though small ones can be far off."}, "notes": ["The gradients are for atoms at rest. Vzz is the tensor's principal value of largest size. A coupling is the size of eQVzz/h, for the isotope's tabulated quadrupole moment Q (Stone, IAEA, INDC(NDS)-0833, 2021). A site's number counts its element's sites in the structure's order.", "Our tests had no ²H, and no ¹⁴N in a molecule. Where water or a CH₃, NH₃ or NH₄ group turns, a measured coupling is an average, and can be far smaller.", "The remaining notes are on the crystal's structure and ground state.", "In a crystal of molecules, the gap in r²SCAN+rVV10 was typically 35 to 45% narrower than by G₀W₀ in our tests."], "caution": "Some of these results are doubtful; see the notes after them.", "structure": {"cell": {"a": 4.043, "b": 6.537, "c": 26.972}, "sites": [["C", "4a", 0.0907, 0.1907, 0.1439], ["C", "4a", 0.0696, 0.0656, 0.3977], ["C", "4a", 0.1272, 0.4286, 0.0743], ["C", "4a", 0.1043, 0.8178, 0.3284], ["C", "4a", 0.2029, 0.2443, 0.0955], ["C", "4a", 0.1889, 0.0091, 0.3495], ["H", "4a", 0.1632, 0.0439, 0.1589], ["H", "4a", 0.1484, 0.8654, 0.5752], ["O", "4a", 0.133, 0.6952, 0.8684], ["N", "4a", 0.1254, 0.8414, 0.8323], ["N", "4a", 0.1803, 0.25, 0.4084], ["Br", "4a", 0.231, 0.2542, 0.766], ["Br", "4a", 0.2654, 0.5067, 0.0107]], "relaxed_in": "r²SCAN+rVV10", "starting_structure": "a measured one from the Crystallography Open Database"}, "values": {"sites": {"C1": {"Vzz_1e21_V_per_m2": 2.77, "asymmetry": 0.3}, "C2": {"Vzz_1e21_V_per_m2": 1.79, "asymmetry": 0.84}, "C3": {"Vzz_1e21_V_per_m2": -2.48, "asymmetry": 0.74}, "C4": {"Vzz_1e21_V_per_m2": -2.47, "asymmetry": 0.61}, "C5": {"Vzz_1e21_V_per_m2": 2.8, "asymmetry": 0.28}, "C6": {"Vzz_1e21_V_per_m2": 1.85, "asymmetry": 0.85}, "H1": {"Vzz_1e21_V_per_m2": 2.86, "asymmetry": 0.06, "isotope": "2H", "quadrupole_coupling_size_MHz": 0.198, "highest_NQR_line_MHz": 0.151}, "H2": {"Vzz_1e21_V_per_m2": 2.82, "asymmetry": 0.06, "isotope": "2H", "quadrupole_coupling_size_MHz": 0.195, "highest_NQR_line_MHz": 0.149}, "O": {"Vzz_1e21_V_per_m2": 19.1, "asymmetry": 0.25, "isotope": "17O", "quadrupole_coupling_size_MHz": 11.8, "highest_NQR_line_MHz": 3.51}, "N1": {"Vzz_1e21_V_per_m2": -10.2, "asymmetry": 0.98, "isotope": "14N", "quadrupole_coupling_size_MHz": 5.02, "highest_NQR_line_MHz": 4.99}, "N2": {"Vzz_1e21_V_per_m2": -10.2, "asymmetry": 0.96, "isotope": "14N", "quadrupole_coupling_size_MHz": 5.04, "highest_NQR_line_MHz": 4.99}, "Br1": {"Vzz_1e21_V_per_m2": 80.6, "asymmetry": 0.14, "Vzz_axis": "towards a neighbouring C", "isotope": "79Br", "quadrupole_coupling_size_MHz": 601, "highest_NQR_line_MHz": 302}, "Br2": {"Vzz_1e21_V_per_m2": 80.0, "asymmetry": 0.15, "Vzz_axis": "towards a neighbouring C", "isotope": "79Br", "quadrupole_coupling_size_MHz": 597, "highest_NQR_line_MHz": 300}}}, "ground_state": {"method": "r²SCAN+rVV10", "program": "dft", "energy_above_hull_meV_per_atom": 489, "magnetic_order": "none"}, "notes_on_the_results": {"notes": ["By Löwdin's projections, Br1's p orbital along the axis of Vzz holds 1.14 electrons, and the two across it 1.93 each on average; Br2's p orbital along the axis of Vzz holds 1.15 electrons, and the two across it 1.93 each on average. These counts move charge from anions to cations, so they compare only between sites with like neighbours, and to about 0.03 electron. In our tests such counts followed large changes of a gradient, but not always those of about 10%.", "Where the asymmetry is near 1, Vzz's sign and axis say little."]}, "run_times": {"this_property": ["r²SCAN+rVV10 single point with electric field gradients (52 atoms, 56 k-points): 42 s on 16 vCPUs (Intel Xeon).", "r²SCAN+rVV10 single point (52 atoms, 56 k-points): 58 s on 16 vCPUs (Intel Xeon).", "Together these used 27 vCPU-minutes."]}}